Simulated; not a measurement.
{"formula": "BaCuPaS4", "space_group": "P2_1/m", "property": "band gap", "method": {"name": "HSE06, without phonons or spin–orbit coupling, but for the values that name the coupling", "program": "dft", "known_error": "In our three tests on gaps that end in an empty f level, HSE06 without spin–orbit coupling lay 0 to 1.1 eV above the measured optical gap."}, "notes": ["HSE06's band edges were sought on its k-mesh, at points where the ground state's bands lie at or near their edges, and where its own levels pointed to a narrower gap. So a place that symmetry doesn't fix is usually taken from those bands, and is only rough.", "The change that spin–orbit coupling makes to the gap is from HSE06 made self-consistent with it.", "Coordinates of k are in the reciprocal axes of the conventional cell.", "The remaining notes are on the crystal's structure and ground state.", "Few compounds of Pa have been made, so a missing competing phase is likelier than usual."], "values": {"band_gap_eV": 1.51, "gap_type": "indirect", "valence_top_at": "near k = (0.32, 0, −0.48)", "conduction_bottom_at": "Γ", "least_direct_gap_eV": 1.56, "least_direct_gap_at": "near k = (0.33, 0, −0.33)", "band_gap_with_spin_orbit_eV": 1.35, "least_direct_gap_with_spin_orbit_eV": 1.4}, "structure": {"cell": {"a": 6.252, "b": 6.472, "c": 8.526, "beta": 109.34}, "sites": [["Ba", "2e", 0.2457, 0.25, 0.0565], ["Cu", "2e", 0.7782, 0.25, 0.6736], ["Pa", "2e", 0.2347, 0.25, 0.5582], ["S", "2e", 0.5411, 0.25, 0.4122], ["S", "2e", 0.5802, 0.25, 0.8516], ["S", "4f", 0.0296, 0.5142, 0.709]], "relaxed_in": "r²SCAN", "starting_structure": "a calculated one from the Alexandria database"}, "ground_state": {"method": "r²SCAN", "program": "dft", "energy_above_hull_meV_per_atom": 0, "band_gap_eV": 0.82, "band_gap_with_spin_orbit_eV": 0.62, "magnetic_order": "none"}, "run_times": {"this_property": ["HSE06 single point with band energies, 2 runs (14 atoms): 81 s (12 k-points, bands at 2 k-points) and 7.4 min (54 k-points, bands at 8 k-points) on 16 vCPUs (Intel Xeon).", "HSE06+SOC single point with band energies (14 atoms, 12 k-points, bands at 2 k-points): 5.6 min on 16 vCPUs (Intel Xeon).", "Together these used 3.8 vCPU-hours."]}}